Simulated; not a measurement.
{"formula": "Mg4PtBi", "space_group": "C2/c", "property": "plasma frequency and Fermi velocity", "method": {"name": "r²SCAN", "program": "The DFT code and BoltzTraP2 26.3.1", "known_error": "In our tests on 28 metals, its plasma frequencies missed the measured ones by 13% in the median and were mostly too high, most of all in the magnets Fe and FeSn, at 1.7 and 2.6 times the measured."}, "notes": ["BoltzTraP2 interpolated the bands from 4370 irreducible k-points. The sums over the Fermi surface are at 300 K, without spin–orbit coupling. The plasma frequency is Drude's, unscreened. All electrons are taken to have one mean free path λ, which isn't calculated. Correlations that make electrons heavier are left out."], "structure": {"cell": {"a": 8.069, "b": 12.751, "c": 5.604, "beta": 106.13}, "sites": [["Mg", "8f", 0.1069, 0.1648, 0.0442], ["Mg", "8f", 0.2247, 0.4292, 0.386], ["Pt", "4e", 0, 0.0015, 0.25], ["Bi", "4e", 0, 0.6374, 0.25]], "relaxed_in": "r²SCAN", "starting_structure": "a calculated one from the Alexandria database"}, "values": {"plasma_frequency_eV": 3.44, "rms_fermi_velocity_1e5_m_per_s": 5.59, "resistivity_times_mean_free_path_1e-16_ohm_m2": 25.2, "lowest_plasma_frequency_eV": 2.97, "highest_plasma_frequency_eV": 4.12, "resistivity_times_mean_free_path_along_best_axis_1e-16_ohm_m2": 20.0, "resistivity_times_mean_free_path_along_worst_axis_1e-16_ohm_m2": 29.4}, "ground_state": {"method": "r²SCAN", "program": "dft", "energy_above_hull_meV_per_atom": 78, "magnetic_order": "none"}, "notes_on_the_results": {"notes": ["The plasma frequency is 4.12 eV at 12° from the normal to the bc plane, 3.12 at 12° from c and 2.97 along b, with a root mean square of 3.44. On their own k-mesh, these sums have 0.34 states per eV and atom at the Fermi level.", "The resistivity times λ is 20.0 × 10⁻¹⁶ Ω m² at 8° from the normal to the bc plane, 28.4 at 8° from c and 29.4 along b, with a harmonic mean of 25.2."]}, "run_times": {"this_property": ["r²SCAN single point with band energies, 11 runs (12 atoms, 200 k-points): from 12 s (bands at 84 k-points) to 56 s (bands at 1,456 k-points) on 16 vCPUs, summing to 5.4 min.", "BoltzTraP2, band interpolation and Boltzmann transport, 4 runs (12 atoms, 4 bands): from 4 s (84 irreducible k-points) to 12 s (1,611 irreducible k-points) on 4 vCPUs (Intel Xeon), summing to 27 s.", "BoltzTraP2, band interpolation and Boltzmann transport (12 atoms, 4 bands, 4,370 irreducible k-points): 50 s on 32 vCPUs (AMD EPYC).", "Together these used 1.9 vCPU-hours."]}}